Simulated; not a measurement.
{"material": "amorphous Hf₃₄Al₃₁Si₂₉La₆ oxynitride with 13% N", "nominal_atomic_percent": {"Al": 11.46, "Hf": 12.57, "La": 2.22, "N": 8.19, "O": 54.83, "Si": 10.72}, "how_its_cells_were_made": "The learned potential PET-MAD-S 1.6 cooled 6 melts of about 100 atoms (starting temperature 4100 to 4500 K) at 90 to 98 K/ps, with its pressure corrected to DFT's, to 45% of their starting temperature, and then to 300 K in a few ps. VASP, in r²SCAN+rVV10 without spin, then relaxed each glass's atoms and volume at 0 K. Springs kept the hot anions from pairing. So fast a quench leaves more disorder than a real glass has, and the composition may really crystallise or unmix.", "cell": "Number 4 of 6. One cell's values scatter about the glass's.", "atoms_in_the_cell": {"Al": 12, "Hf": 12, "La": 2, "N": 8, "O": 55, "Si": 11}, "structure": {"method": "A learned potential's quench, last relaxed in r²SCAN+rVV10 by our DFT code.", "cubic_cell_side_angstrom": 10.877, "positions_angstrom": {"Al": [[0.97, 6.33, 8.43], [4.94, 2.19, 0.05], [4.9, 3.49, 4.88], [5.41, 7.8, 2.65], [4.71, 4.68, 1.97], [10.64, 6.12, 0.32], [7.33, 3.44, 0.32], [4.51, 1.52, 3.23], [3.67, 7.25, 9.34], [8.73, 6.19, 5.5], [3.59, 10.29, 10.02], [4.53, 1.24, 6.74]], "Hf": [[10.49, 2.77, 0.76], [8.84, 4.62, 8.71], [7.76, 6.0, 2.1], [1.52, 4.22, 2.8], [2.07, 9.46, 6.95], [2.96, 4.38, 7.5], [2.04, 7.38, 2.23], [6.09, 5.1, 6.95], [1.38, 1.45, 4.44], [2.02, 1.59, 8.91], [7.61, 1.69, 6.52], [1.05, 9.17, 10.11]], "La": [[10.23, 9.11, 4.6], [7.5, 10.68, 9.64]], "N": [[8.38, 5.19, 4.04], [6.07, 8.84, 4.06], [5.3, 3.99, 0.29], [9.2, 3.19, 7.36], [5.35, 6.76, 9.86], [7.37, 5.62, 10.85], [8.57, 0.32, 7.64], [2.13, 10.44, 8.82]], "O": [[0.39, 2.69, 5.65], [10.81, 9.72, 6.86], [1.45, 5.7, 6.75], [3.12, 8.57, 10.37], [5.17, 9.87, 9.19], [1.87, 0.14, 5.73], [0.98, 7.42, 0.41], [1.06, 8.05, 8.46], [1.3, 2.04, 2.02], [6.32, 8.91, 6.93], [9.49, 6.63, 1.51], [2.54, 5.87, 9.05], [6.46, 3.55, 5.8], [3.88, 1.24, 9.88], [10.42, 5.83, 9.39], [1.09, 3.5, 8.08], [6.03, 1.46, 7.62], [10.52, 0.54, 3.84], [7.65, 8.41, 9.88], [5.8, 0.43, 2.84], [10.39, 6.72, 5.5], [8.26, 10.42, 3.25], [5.65, 6.0, 2.68], [6.69, 7.84, 1.35], [2.27, 10.64, 0.62], [0.81, 8.61, 2.99], [4.12, 4.67, 5.92], [3.76, 8.15, 2.34], [9.33, 1.31, 1.56], [3.31, 2.35, 7.45], [8.46, 2.2, 4.0], [4.67, 4.71, 8.47], [8.18, 7.88, 5.32], [10.38, 3.55, 2.97], [5.01, 3.36, 3.14], [0.88, 2.03, 10.4], [0.21, 1.22, 7.83], [3.9, 1.78, 1.45], [0.5, 4.62, 0.89], [3.01, 5.24, 1.93], [8.09, 5.74, 7.1], [1.47, 5.98, 3.91], [6.86, 4.29, 8.83], [5.9, 6.66, 5.75], [6.65, 1.79, 10.87], [10.25, 10.16, 9.49], [4.12, 10.39, 6.8], [1.75, 8.02, 5.54], [2.47, 3.17, 4.09], [6.94, 0.3, 5.26], [2.91, 0.53, 3.21], [8.97, 3.35, 10.39], [4.53, 1.77, 5.06], [3.8, 8.12, 7.74], [7.96, 3.84, 1.96]], "Si": [[8.81, 3.73, 3.41], [9.12, 0.93, 3.11], [5.76, 5.09, 9.9], [6.67, 10.43, 3.86], [1.1, 6.57, 5.4], [4.95, 9.29, 7.68], [10.79, 2.74, 7.17], [6.8, 7.29, 10.63], [2.49, 0.95, 1.68], [6.57, 8.11, 5.5], [10.12, 10.72, 7.93]]}}, "density": {"method": "The volume that VASP's r²SCAN+rVV10 gave after the learned potential's quench.", "known_error": "It was 4% from the measured density (root mean square) in 45 oxide glasses and dense films.", "g_per_cm3": 5.22}, "thermal_conductivity": {"method": "Calculated by the harmonic theory of Allen and Feldman, in r²SCAN+rVV10 without spin, by our plane-wave PAW DFT code. That relaxed the cell's atoms again at its volume, to 0.003 eV/Å, and found its force constants by perturbation theory, at 500 eV and Γ. They were interpolated to 4×4×4 wavevectors, with the long-ranged forces of the Born charges. A mode's diffusivity sums its couplings to the others by the heat flux, and we gave that sum's delta function a Gaussian's standard deviation of 1.4 meV, which is four spacings of the lower half of the modes. The modes have Bose–Einstein statistics, and the structure is frozen at every temperature. Anharmonicity, the long free paths of sound waves, any electrons' heat and a film's interfaces are left out.", "known_error": "It usually reads low, and it failed its check on films. For about 55 bulk oxide glasses at room temperature, it gave a median 0.8 of the measured value, and 0.65 to 1.1 for eight in ten. About a quarter of those were measured as diffusivities, which we multiplied by our own heat capacities. For 19 oxide and nitride films the median was 0.8 too, but that range was 0.5 to 1.6, and it predicted the changes between one laboratory's films no better than assuming none. In–Zn and In–Ga–Zn oxides read 0.45 to 0.75, and no oxide of Hf or Zr could be checked. Other temperatures are nearly unchecked, and the cold values can be much lower still, as Si₃N₄'s was at 100 K.", "at_300_k_w_per_m_k": 0.695, "along_x_y_and_z_at_300_k_w_per_m_k": [0.659, 0.722, 0.705], "by_temperature_w_per_m_k": {"100 K": 0.323, "150 K": 0.458, "200 K": 0.56, "250 K": 0.637, "300 K": 0.695, "400 K": 0.773, "500 K": 0.82, "600 K": 0.849}}, "dielectric_response": {"method": "Perturbation theory in r²SCAN+rVV10 by our DFT code, on a shifted 2×2×2 mesh, with the ions' part from the harmonic modes at Γ. One soft mode can dominate that part in a cell.", "known_error": "These weren't themselves checked against measurements. In 356 oxide cells both constants were a median 2% above those of a method in VASP, whose static constant erred by about 25% against measured oxides. That one was 1.6 to 1.8 times too high for five of nine films with much La or Zr, and only 0.4 to 0.6 of the four highest measured constants, those of Nb₂O₅, SrTa₂O₆, LaLuO₃ and a bismuth borate.", "electronic_dielectric_constant": 3.35, "static_dielectric_constant": 9.93, "mean_born_charges_e": {"Al": 2.85, "Hf": 4.5, "La": 4.05, "N": -2.43, "O": -2.05, "Si": 3.27}}, "run_times": ["r²SCAN+rVV10 relaxation, perturbation theory with a field and Allen–Feldman sums in our DFT code (100 atoms): 569 s on 16 vCPUs (AMD EPYC)."]}